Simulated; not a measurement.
{"formula": "Sr8CuGa2", "space_group": "C2/m", "property": "magnetic ground state among collinear orders", "method": {"name": "r²SCAN", "program": "dft", "known_error": "On metals with no moment on V to Ni or in an f shell in our tests, it told rightly whether a magnet has a net moment or is an antiferromagnet in 4 of 7, gave moments to 7 of 18 that have no magnetic order, and made weak magnets' moments several times too large. Its competing phases and elements may have used any of our builds. Put on one zero, their energies agreed within 0.13 meV per atom in nine of ten, but about one magnetic run in fifty ended in another state."}, "notes": ["The moments are spins alone, and a site's is that within a sphere whose radius is about 0.4 of its atom's shortest bond."], "caution": "Some of these results are doubtful; see the notes after them.", "values": {"magnetic_order": "antiferromagnetic", "kind_of_order_is_decided_in_this_method": true, "net_moment_μB_per_formula_unit": 0.0, "site_moments_μB": {"Ga": [0.05, -0.05]}, "list_of_orders": [{"order": "the ground state's order", "energy_meV_per_magnetic_atom": -13.0}, {"order": "no moments", "energy_meV_per_magnetic_atom": 0}]}, "structure": {"cell": {"a": 20.331, "b": 5.54, "c": 7.784, "beta": 106.71}, "sites": [["Sr", "4i", 0.0952, 0, 0.442], ["Sr", "4i", 0.167, 0, 0.964], ["Sr", "4i", 0.2909, 0, 0.6802], ["Sr", "4i", 0.4646, 0, 0.2004], ["Cu", "2a", 0, 0, 0], ["Ga", "4i", 0.3148, 0, 0.2881]], "relaxed_in": "r²SCAN", "starting_structure": "a calculated one from the Alexandria database"}, "ground_state": {"method": "r²SCAN", "program": "dft", "energy_above_hull_meV_per_atom": 63}, "notes_on_the_results": {"notes": ["By their coarse meshes of k-points, the list's energies can be several meV off.", "Spins are parallel out to 3.23 Å, and opposed in all of the Ga–Sr3 pairs at 3.56 Å and in all of the Sr3–Sr3 pairs at 3.95 Å. The spins form alternating (110) layers, 2.1 to 3.2 Å apart. Only some starts reach its moments, and DFT often gives such a metal moments that the real one lacks, so this one's may not be real.", "This is the lowest state found from eight collinear starts. The list's distances and energies, per magnetic atom, are from rougher runs with fewer k-points, on the structure relaxed from parallel spins. With the two compared states relaxed and with the full k-points, this state lies 14.8 meV per magnetic atom below the state without moments. The atoms that count as magnetic here are 1/4 of the Sr and all of the Ga."]}}